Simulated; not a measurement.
{"formula": "Ba4SeS3", "space_group": "Cmmm", "property": "point defect", "of": {"defect": "Pm on Ba's site", "site": ["Ba", "4g", 0.2446, 0, 0]}, "method": {"name": "HSE06 supercell at one k-point, with the atoms held where r²SCAN+rVV10 left them after a search in PBEsol, and corrected for its size, with the 4f electrons of Pm held in the core, as many as Pm³⁺ has", "program": "VASP 6.6.1, with our DFT code for the band gap and the permittivities, and pydefect 0.10.1 for the correction", "known_error": "This sort of defect wasn't checked systematically, but donors' levels deeper than 0.1 eV were 0.3 eV from measured ones on average, and anion vacancies' 0.5 eV; any level at which the 4f shell of Pm gains or loses an electron is missing, and so is any charge that needs one."}, "notes": ["Charges from +1 to −1 were calculated, in a supercell of 48 atoms whose images lie 12.1 Å apart. There, at one mean-value k-point, away from Γ, VASP relaxed eleven defect structures with PBEsol, and then, with r²SCAN+rVV10, the best at each charge that the defect held. A relaxation stops, often at its first step in the second functional, once it is predicted to gain under 4 meV more in the first or 8 meV in the second, and that gain is counted. One that runs out of steps may have up to 50 meV left. The size correction (after Kumagai and Oba) uses a static permittivity of 12.7. Of two sites it is on the one that is lowest at a charge of +1, by 0.02 eV in PBEsol. Its other charges were started only there, and on another site its levels may differ.", "Only the nearest neighbours are listed, so longer bonds may be left out.", "The remaining notes are on the crystal's structure and ground state.", "The gap in r²SCAN+rVV10 is typically 20 to 30% too narrow, by our tests."], "caution": "Some of these results are doubtful; see the notes after them.", "structure": {"cell": {"a": 9.118, "b": 12.894, "c": 4.558}, "sites": [["Ba", "4g", 0.2446, 0, 0], ["Ba", "4j", 0, 0.2473, 0.5], ["Se", "2c", 0.5, 0, 0.5], ["S", "2d", 0, 0, 0.5], ["S", "4e", 0.25, 0.25, 0]], "relaxed_in": "r²SCAN+rVV10", "starting_structure": "a calculated one from the Alexandria database"}, "values": {"host_band_gap_eV": 2.99, "stable_charges": [1, 0], "further_charges_may_be_stable": true, "transition_levels": [{"charges": "+1/0", "above_valence_band_eV": 2.96, "below_conduction_band_eV": 0.04, "kind": "shallow donor"}]}, "ground_state": {"method": "r²SCAN+rVV10", "program": "our DFT code", "energy_above_hull_meV_per_atom": 5, "magnetic_order": "none"}, "notes_on_the_results": {"notes": ["VASP then ran HSE06 on two of the defect's structures and on the perfect cell, with the atoms held. Those are the states that were stable in r²SCAN or might become so, and the hybrid hasn't tested any other charge. The valence-band top is the perfect cell's highest level, moved by r²SCAN's step from its k-point to the true top, and the gap of 3.0 eV is HSE06's by our DFT code.", "As the Fermi level rises through the gap, the defect's charge goes from +1 to 0. (+1/0) is shallow: no deeper state of its electron was found, and a hydrogen-like model with a calculated band mass of 0.41 free-electron masses binds it by roughly 0.035 eV. No negative state was found to be stable in the gap.", "Counting from the valence-band top, the study from r²SCAN+rVV10's energies, in the same gap, has (+1/0) shallow, about 0.035 eV from the conduction-band bottom by a hydrogen-like model.", "At a charge of +1, it has 4 S at 2.87 to 2.93 Å and 2 Se at 3.03 Å, where Ba had 4 S at 3.19 to 3.22 Å and 2 Se at 3.26 Å.", "In HSE06 some of the charge is in a band at a charge of 0, so that state is left out.", "The 4f electrons of Pm are held in the core, so any band edge, level or trapping that they would bring is left out. At a charge of −1 the extra electrons spread widely from each of the search's usual starting structures that settled in PBEsol, whose conduction band lies too low. So four distorted starting structures were relaxed again at a k-point where that band lies 0.58 eV higher. None gave a settled structure with those electrons localised in the gap. A DX centre isn't ruled out.", "These further numbers aren't settled. A state at a charge of 0 isn't counted, since some of the charge is in a band. If it is counted, then by HSE06's own states, at +1 and 0, (+1/0) lies 0.03 eV below the conduction-band bottom. The energy of so spread an electron depends on the cell. At its one k-point, the perfect crystal's lowest empty level lies 0.15 eV above the conduction-band bottom, and the electron gains up to 0.08 eV by exchange with itself.", "A shallow level's depth isn't the hybrid's own, since the model takes its mass and permittivity from the study in r²SCAN. HSE06 often makes so wide a gap too narrow, by a few tenths of an eV or, in the widest, by over 2 eV, so levels may lie further from one edge or both than is given, and one just inside the true gap may be missed."]}, "run_times": {"this_property": ["Our DFT code, r²SCAN single point, 2 runs (8 atoms): 7 s (32 k-points) and 11 s (128 k-points) on 4 vCPUs (AMD EPYC).", "Our DFT code, r²SCAN single point with band energies, 2 runs (8 atoms, 32 k-points): 9 s (bands at 15 k-points) and 15 s (bands at 63 k-points) on 4 vCPUs (AMD EPYC).", "Our DFT code, HSE06 single point with band energies (8 atoms, 45 k-points, bands at 3 k-points): 53 s on 16 vCPUs (Intel Xeon).", "Our DFT code, r²SCAN single point with band energies (8 atoms, 105 k-points, bands at 4 k-points): 14 s on 4 vCPUs (Intel Xeon).", "Our DFT code, r²SCAN DFPT Γ-point phonons, permittivity and Born charges with their ground state (8 atoms, 54 k-points, further k-points of its own for the field's response): 37 s on 16 vCPUs (Intel Xeon).", "pydefect, finite-size charge corrections, 11 runs: 2 to 4 s each on 4 vCPUs, summing to 25 s.", "Its runs, timed or not, include those on the perfect crystal, and the semilocal search for the defect's structures."]}}